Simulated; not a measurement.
{"formula": "Y2ScPt3Si4", "space_group": "P-4m2", "property": "orbital make-up of the electronic states", "method": {"name": "r²SCAN, with Löwdin's projections of the states", "program": "our DFT code", "known_error": "In our tests on 61 crystals, our DFT code and VASP agreed within 0.05 eV on a centre and 1 point on a share nine times in ten, but another choice of orbitals often changes a share by 10 to 60% of itself, and typically moves a centre by 0.1 eV, or by 0.3 for an early metal's d and 0.7 for a metal's p."}, "notes": ["Our DFT code projects the states on free atoms' orbitals, made orthogonal by Löwdin's method, and our own script averages over energy, so counts and shares are approximate.", "A shell's centre is the mean energy of the middle 80% of its filled states, over all its element's atoms, and its marks are the means around their 10% and 90% points. Its count includes its share of the bonds, so a formally empty shell has one too.", "Energies are from the Fermi level, and states are counted down to −12 eV, or −17 for Y 4d, Sc 3d and Si 3p. A shell may have gaps between its marks, so its centre is a mean and needn't be a level. Weight in a distant band can pull a mark far out, and the centre too.", "Densities of states are of both spins, and are converged to about 5%, except beside narrow peaks and in dips. Those at the Fermi level are averaged over about 0.1 eV, so beside a steep edge they take in its tail.", "The rest of the states lies in shells that aren't named, such as most elements' outer s, or in no orbital, as between the atoms. Most metals' empty p shells aren't projected on, so their neighbours' counts and shares take in part of that weight.", "The d shells of Y and Sc are wide enough to take in part of the neighbours' states, so their weight in the filled states and at the Fermi level can be too high.", "These states are calculated without spin–orbit coupling, which would split Pt 5d."], "structure": {"cell": {"a": 4.116, "c": 10.641}, "sites": [["Y", "2g", 0, 0.5, 0.2603], ["Sc", "1a", 0, 0, 0], ["Pt", "1b", 0.5, 0.5, 0], ["Pt", "2g", 0, 0.5, 0.6188], ["Si", "1c", 0.5, 0.5, 0.5], ["Si", "1d", 0, 0, 0.5], ["Si", "2g", 0, 0.5, 0.8453]], "relaxed_in": "r²SCAN", "starting_structure": "a calculated one from the Alexandria database"}, "values": {"filled_shells": {"Y 4d": {"electrons_per_atom": 2.1, "centre_eV": -2.79, "lower_mark_eV": -7.8, "upper_mark_eV": -0.5}, "Sc 3d": {"electrons_per_atom": 1.9, "centre_eV": -2.29, "lower_mark_eV": -6.2, "upper_mark_eV": -0.3}, "Pt 5d": {"electrons_per_atom": 8.9, "centre_eV": -4.52, "lower_mark_eV": -6.6, "upper_mark_eV": -2.3}, "Si 3p": {"electrons_per_atom": 3.0, "centre_eV": -3.72, "lower_mark_eV": -7.3, "upper_mark_eV": -0.8}}, "states_at_the_fermi_level_per_eV_per_atom": 0.33, "mean_states_per_eV_per_atom_in_ranges_from_the_fermi_level": {"−1.5 to 0 eV": 0.46, "−0.3 to 0 eV": 0.32, "0 to 0.3 eV": 0.34, "0 to 1.5 eV": 0.46}, "shares_at_the_fermi_level_percent": {"Si 3p": 27, "Y 4d": 24, "Sc 3d": 19, "Pt 5d": 17, "the rest": 13}, "states_at_the_fermi_level_per_eV_per_atom_of_its_element": {"Y 4d": 0.4, "Sc 3d": 0.65, "Pt 5d": 0.19, "Si 3p": 0.22}}, "ground_state": {"method": "r²SCAN", "program": "our DFT code", "energy_above_hull_meV_per_atom": 89, "magnetic_order": "none"}, "notes_on_the_results": {"notes": ["Within 1.5 eV of the Fermi level the density of states, per eV and atom and averaged over about 0.1 eV, is highest (0.89) at +1.30 eV. It stays above half of that from +0.93 to +1.48 eV. Within 1.5 eV of the Fermi level it is lowest (0.21) at +0.65 eV."]}, "run_times": {"this_property": ["Our DFT code, r²SCAN single point with density of states (10 atoms, 324 k-points, 1,792-point k-mesh for the density of states): 34 s on 16 vCPUs (Intel Xeon)."]}}